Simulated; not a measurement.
{"formula": "KBaFeO3", "space_group": "Cmce", "property": "relaxed structure and formation energy", "method": {"name": "r²SCAN+U (U = 2.5 eV on Fe)", "program": "dft", "known_error": "On oxides and halides with a U in our tests, it missed measured formation enthalpies by 0.03 eV per atom and volumes by 1% on average. Its competing phases and elements may have used any of our builds. Put on one zero, their energies agreed within 0.13 meV per atom in nine of ten, but about one magnetic run in fifty ended in another state."}, "notes": ["A learned potential took the relaxation's first steps, and DFT finished it. No distortion of lower symmetry was looked for, except any that an order of spins or orbitals brings, so the crystal may be unstable against one.", "The hull is built from a list of measured and predicted phases of these elements, in the same method. Most of those were relaxed by a learned potential and then loosely by DFT, which in a few left the potential's cell as it was.", "The energies of the metals with a U, and of O₂, F₂ and Cl₂, each have a shift that is fitted to measured formation enthalpies.", "A label such as O1 counts that element's sites, in the structure's order.", "The formation energy is relative to bcc K, bcc Ba, Fe's fitted energy and O₂'s fitted energy.", "Our list of phases has no other structure of this formula, so none was compared.", "Its gap is called direct or indirect in the zone of the magnetic cell, which is twice as large as the crystal's primitive cell and folds its bands.", "In our tests on oxides, the gap in r²SCAN with a U missed measured ones by 0.5 eV on average, and was about as often too wide as too narrow.", "r²SCAN+U can choose the wrong magnetic order, or give one to a crystal that really has none."], "structure": {"cell": {"a": 5.813, "b": 11.56, "c": 12.803}, "sites": [["K", "8f", 0, 0.0479, 0.1416], ["Ba", "8f", 0, 0.1434, 0.5808], ["Fe", "8f", 0, 0.2304, 0.3365], ["O", "8e", 0.25, 0.2685, 0.25], ["O", "8f", 0, 0.0753, 0.3764], ["O", "8f", 0, 0.1703, 0.9511]], "relaxed_in": "r²SCAN+U (U = 2.5 eV on Fe)", "before_relaxation": {"source": "a measured one from the Crystallography Open Database", "space_group": "Cmce", "cell": {"a": 5.804, "b": 11.528, "c": 12.776}, "sites": [["K", "8f", 0, 0.0476, 0.1426], ["Ba", "8f", 0, 0.1432, 0.5804], ["Fe", "8f", 0, 0.2317, 0.3361], ["O", "8e", 0.25, 0.2698, 0.25], ["O", "8f", 0, 0.0758, 0.3767], ["O", "8f", 0, 0.1693, 0.9515]]}}, "values": {"formation_energy_eV_per_atom": -2.195, "energy_above_hull_meV_per_atom": 0, "band_gap_eV": 3.34, "gap_is_direct": true, "least_direct_gap_eV": 3.34, "density_g_per_cm3": 4.33, "volume_Å3_per_atom": 17.92, "magnetic_order": "antiferromagnetic", "kind_of_order_is_decided_in_this_method": true, "net_moment_μB_per_formula_unit": 0.0, "dimensions_of_bonding": 3, "is_polar": false, "nearest_neighbours_Å": {"Fe–O": 1.86, "Ba–O": 2.59, "K–O": 2.79}, "neighbours": {"K": "7 O at 2.79 to 3.25 Å [2 more O at 3.80 Å]", "Ba": "7 O at 2.59 to 2.95 Å", "Fe": "4 O (1 at 1.86, 1 at 1.87 and 2 at 1.88 Å) [FeO₄ tetrahedron, angles 101 to 113°]", "O1": "2 Fe at 1.88 Å (153° apart), 2 Ba at 2.80 Å and 2 K at 3.25 Å", "O2": "1 Fe at 1.87 Å, 2 Ba at 2.59 and 2.73 Å and 3 K (2 at 2.93 and 1 at 3.02 Å)", "O3": "1 Fe at 1.86 Å, 3 Ba (1 at 2.72 and 2 at 2.95 Å) and 2 K at 2.79 and 2.82 Å"}, "shortest_distances_of_other_pairs_Å": {"K–Fe": 3.27, "Ba–Fe": 3.29, "K–Ba": 3.65, "Fe–Fe": 3.65, "K–K": 3.79, "Ba–Ba": 3.91}, "lowest_mixture_of_other_formulas": [{"formula": "Ba3Fe2O6", "space_group": "I4/mmm", "share_of_atoms": 0.458, "formation_energy_eV_per_atom": -2.464, "structure_is_by_analogy": true}, {"formula": "K4Fe2O5", "space_group": "P2_1/c", "share_of_atoms": 0.458, "formation_energy_eV_per_atom": -1.716, "structure_is_from": "the Materials Project"}, {"formula": "BaO", "space_group": "Fm-3m", "share_of_atoms": 0.083, "formation_energy_eV_per_atom": -2.833, "structure_is_from": "the Materials Project"}], "energy_above_that_mixture_meV_per_atom": -44}, "measured": ["Measured at an unlisted temperature: a = 5.804 Å, b = 11.528 Å and c = 12.776 Å (Delattre and Stacy, Journal of Solid State Chemistry 172, 261, 2003; COD 1536335). The relaxed volume is 0.7% larger. In the measured cell, the relaxed fractional coordinates put every atom within 0.02 Å of its measured place.", "Measured: volume 17.81 Å³/atom (diffraction)."], "notes_on_the_results": {"notes": ["Through its 7 O, Ba shares edges with 3 Ba and 4 Fe, and corners with 4 Ba and 1 Fe. Through its 4 O, Fe shares edges with 4 Ba, and corners with 1 Ba and 2 Fe (Fe–O–Fe 153°). That count leaves out K.", "The relaxed crystal is itself among the listed phases, one from the Materials Project, and the Materials Project or the COD lists a sample in its space group.", "Occupations of the d shells' natural orbitals, out of 1 for each spin, with U = 2.5 eV on Fe: Fe, majority 1.00 × 2, 0.99 × 3 and minority 0.24, 0.23 × 2, 0.15, 0.14."]}, "run_times": {"relaxation_and_ground_state": ["r²SCAN+U single point, 8 runs (24 atoms, spin-polarised): from 16 s to 44 s (both of those: 24 k-points, light settings) on 4 vCPUs (AMD EPYC), summing to 4.2 min.", "r²SCAN+U single point, 9 runs (spin-polarised): from 12 s (48 atoms, 12 k-points, light settings) to 42 s (48 atoms, 60 k-points) on 16 vCPUs (AMD EPYC), summing to 2.9 min.", "r²SCAN+U relaxation, 2 runs (spin-polarised, 6 steps): 26 s (24 atoms, 24 k-points) and 49 s (48 atoms, 12 k-points) on 16 vCPUs (AMD EPYC).", "r²SCAN+U single point (24 atoms, 24 k-points, light settings): 16 s on 4 vCPUs (AMD EPYC).", "r²SCAN+U single point with band energies, 3 runs (48 atoms, 60 k-points, spin-polarised): from 49 s (bands at 12 k-points) to 2.0 min (bands at 52 k-points) on 16 vCPUs (AMD EPYC), summing to 3.7 min.", "Together these used 2.4 vCPU-hours."]}}